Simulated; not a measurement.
{"material": "amorphous Sb₄₈Ge₁₆Se₂₀Te₁₆", "family": "selector and phase-change alloys", "design": {"base": "Sb", "second": "Se", "second_percent": 20, "third": "Ge", "third_percent": 16, "fourth": "Te", "fourth_percent": 16}, "nominal_atomic_percent": {"Ge": 16.0, "Sb": 48.0, "Se": 20.0, "Te": 16.0}, "method": "One cell of this glass, which learned potentials quenched from the melt and DFT then relaxed. One cell's values scatter about the glass's. The melts were cooled under a load, which was chosen to bring six trial glasses near their measured densities. So fast a quench leaves more disorder than a real glass has, and the composition may really crystallise or unmix. The cells were relaxed in r²SCAN+rVV10 at one k-point, without spin, first by VASP and then more tightly by our DFT code, which moved this cell's atoms by up to 0.11 Å. The density, the neighbours, the spectrum and HSE06's levels are our DFT code's, of the cells as it left them. The moduli, the formation energy and any dielectric constant are VASP's, of the cells as VASP had left them. A cell counts as relaxed if no force is over 0.15 eV/Å. A learned potential proposes how the ions follow a strain or a field, and directions in which it slides are pinned. That can leave one cell's modulus a fifth too high. The moduli are Voigt's averages, an upper bound. Neighbours are counted within 0.4 Å of the sum of their covalent radii but not across four-membered rings, and their means are over the atoms. The mean bond length averages each kind of bond's median. The formation energy is from the elements' crystals and molecules, whose runs had their own cutoff and k-meshes, with no correction. The electrons' responses are plain r²SCAN's. The spectrum is our DFT code's, of independent electrons on a 2×2×2 mesh, with the empty bands raised by HSE06's shift. Tauc's line is fitted where α is 100,000 to 400,000 per cm. The index is at 1550 nm, from that spectrum alone. The index leaves out the defects' absorption, below the Tauc gap or under 0.25 eV in r²SCAN. A nearly gapless cell's index can be a fifth from the others'. In plain r²SCAN this cell's gap is 0.27 eV at Γ, but 0.13 eV on the spectrum's mesh, so a gap at Γ overstates its band gap.", "check_against_measurements": {"summary": "Against measurements on chalcogenide films and glasses, this method's mean error, and its root-mean-square error in a change, were: density 3% low and 4% (32 cases, and 1 with no value); Young's modulus 14% low and 20% (32 cases); index 7% high and 11% (18 cases); dielectric constant κ 4% high and 24% (8 cases, and 2 with no value); Tauc gap 22% low and 29% (27 cases). Over amorphous materials of all sorts, they were 1% high and 2% for 50 bond lengths, and 1% high and 13% for 53 coordination numbers. Between like materials the Tauc gap did no better than predicting no change. There were too few cases to judge dielectric constant κ. No formation energy or thermal conductivity was compared. The check didn't have our DFT code's relaxation, spectra and levels, so the errors with those are untested.", "properties": {"density": {"bar": "met", "least_change_taken_as_resolved": "10%"}, "Young's modulus": {"bar": "missed, with an error in a change of 20%, against a bar of 13% and 44% for predicting no change", "least_change_taken_as_resolved": "22%"}, "refractive index": {"bar": "missed, with an error in a change of 11%, against a bar of 3.5% and 22% for predicting no change", "least_change_taken_as_resolved": "13%"}, "mean bond length": {"bar": "missed, with an error in a change of 2.7% among films, against a bar of 2% and 22% for predicting no change", "least_change_taken_as_resolved": "4%"}, "mean coordination number": {"bar": "missed, with an error in a change of 13% (15% among films), against a bar of 10% and 69% for predicting no change", "least_change_taken_as_resolved": "17%"}}, "failed": {"Tauc gap, between like materials": "an error in a change of 29%, against a bar of 9% and 24% for predicting no change"}}, "atoms_in_the_cell": {"Ge": 16, "Sb": 48, "Se": 20, "Te": 16}, "density_g_per_cm3": 5.551, "youngs_modulus_gpa": null, "mean_coordination": 2.9, "mean_bond_length_angstrom": 2.726, "formation_energy_ev_per_atom": 0.022, "refractive_index": 4.99, "tauc_gap_ev": 0.326, "bulk_modulus_gpa": null, "shear_modulus_gpa": null, "hse06_gap_between_levels_at_gamma_ev": 0.416, "failures": ["It gave no response to a field. As VASP had left it, its gap in r²SCAN is under 0.25 eV, which is too narrow for a finite field."], "structure_from_the_learned_potential": {"cubic_cell_side_angstrom": 14.404, "positions_angstrom": {"Ge": [[12.927, 12.858, 6.989], [10.538, 12.133, 9.382], [7.903, 5.291, 0.708], [3.237, 1.467, 11.11], [10.511, 8.852, 4.191], [1.875, 4.634, 8.916], [11.551, 3.46, 2.488], [0.443, 10.373, 13.416], [12.849, 1.495, 1.701], [13.019, 3.811, 13.516], [0.34, 6.704, 0.542], [2.481, 6.559, 6.165], [9.27, 8.834, 7.848], [5.786, 0.395, 2.716], [2.165, 0.037, 3.256], [5.196, 12.52, 10.995]], "Sb": [[9.228, 5.212, 11.428], [12.142, 7.275, 0.897], [8.153, 7.865, 1.444], [1.067, 0.01, 12.971], [3.653, 14.006, 14.323], [6.944, 6.963, 5.954], [11.379, 14.29, 0.133], [0.961, 1.073, 8.245], [13.397, 4.664, 6.149], [5.173, 6.017, 3.895], [8.236, 14.259, 7.389], [5.197, 13.207, 5.827], [10.391, 4.325, 0.229], [4.729, 2.533, 9.061], [14.139, 0.957, 3.972], [4.603, 6.938, 7.715], [12.111, 6.093, 9.831], [2.2, 3.928, 6.272], [0.522, 6.901, 9.592], [4.081, 5.072, 10.332], [1.159, 11.35, 5.096], [12.866, 5.571, 3.471], [1.731, 8.924, 0.836], [10.926, 5.711, 7.219], [9.339, 11.117, 12.789], [5.895, 8.171, 10.551], [6.536, 11.349, 0.315], [2.479, 7.355, 3.638], [1.807, 10.656, 11.148], [3.006, 7.981, 11.252], [12.0, 2.169, 6.112], [3.659, 1.783, 1.947], [3.419, 9.539, 8.233], [1.123, 5.033, 2.478], [14.236, 12.524, 0.502], [9.918, 1.954, 13.028], [2.632, 4.003, 12.661], [7.365, 13.195, 12.665], [7.541, 8.811, 12.974], [4.164, 8.113, 13.935], [0.306, 5.667, 12.516], [7.277, 9.834, 6.313], [7.947, 2.756, 7.513], [9.26, 11.136, 1.249], [12.705, 0.26, 8.955], [12.304, 9.77, 2.356], [12.608, 8.92, 9.926], [9.648, 13.797, 2.353]], "Se": [[9.779, 9.914, 9.975], [5.777, 14.052, 8.272], [5.807, 10.514, 9.393], [10.188, 2.543, 4.259], [8.803, 10.509, 4.318], [5.808, 8.328, 2.309], [10.719, 11.943, 7.036], [12.615, 12.514, 10.489], [9.066, 13.908, 9.893], [7.175, 2.684, 9.986], [0.492, 2.994, 9.951], [9.769, 7.43, 12.599], [0.866, 7.984, 7.212], [3.805, 11.333, 12.721], [2.723, 14.127, 5.602], [0.23, 11.301, 7.569], [4.794, 4.076, 5.87], [12.166, 2.407, 11.763], [6.394, 0.982, 4.94], [5.089, 0.952, 12.585]], "Te": [[2.667, 13.629, 9.634], [5.612, 12.208, 2.884], [0.561, 2.246, 0.304], [9.385, 6.523, 3.842], [7.742, 1.048, 1.132], [14.234, 8.84, 4.282], [10.543, 3.043, 8.519], [6.721, 4.967, 12.798], [12.772, 12.976, 4.332], [12.582, 9.174, 12.85], [3.934, 5.397, 0.34], [8.324, 6.517, 8.887], [2.156, 12.038, 2.072], [11.635, 8.578, 6.616], [3.749, 10.111, 5.457], [6.784, 3.994, 2.672]]}}, "structure_relaxed_by_dft": {"cubic_cell_side_angstrom": 14.704, "positions_angstrom": {"Ge": [[13.251, 13.083, 7.018], [10.746, 12.329, 9.368], [8.151, 5.18, 0.826], [3.194, 1.565, 11.323], [10.687, 9.001, 4.205], [1.902, 4.72, 9.136], [11.895, 3.638, 2.615], [0.519, 10.616, 13.564], [13.148, 1.615, 1.888], [13.354, 3.897, 13.805], [0.279, 6.872, 0.529], [2.445, 6.688, 6.292], [9.535, 8.9, 7.917], [5.918, 0.458, 2.762], [2.222, 0.066, 3.273], [5.482, 13.15, 11.508]], "Sb": [[9.424, 5.361, 11.676], [12.404, 7.361, 1.015], [8.361, 7.806, 1.457], [1.08, 0.117, 13.343], [3.654, 14.352, 14.667], [6.953, 7.137, 6.157], [11.679, 0.012, 0.304], [0.924, 1.171, 8.437], [13.693, 4.499, 6.287], [5.229, 6.309, 3.978], [8.227, 14.393, 7.524], [5.229, 13.524, 5.871], [10.797, 4.47, 0.32], [4.782, 2.654, 9.35], [14.523, 1.009, 4.106], [4.586, 7.007, 7.86], [12.419, 6.402, 9.965], [2.268, 4.043, 6.434], [0.567, 6.997, 9.745], [4.07, 5.081, 10.684], [1.23, 11.603, 5.172], [13.174, 5.795, 3.614], [1.593, 9.163, 0.854], [11.37, 5.848, 7.316], [9.451, 11.199, 13.027], [5.933, 8.23, 10.773], [6.781, 11.435, 0.448], [2.466, 7.541, 3.769], [2.189, 10.913, 11.489], [3.112, 8.218, 11.764], [12.029, 2.209, 6.17], [3.779, 1.845, 1.987], [3.596, 9.698, 8.317], [1.114, 5.254, 2.556], [14.555, 12.785, 0.402], [10.24, 2.026, 13.499], [2.755, 4.138, 13.135], [7.643, 13.375, 13.258], [7.693, 8.847, 13.204], [4.173, 8.55, 14.389], [0.384, 5.718, 12.785], [7.485, 10.024, 6.473], [7.972, 2.6, 7.787], [9.518, 11.333, 1.223], [12.938, 0.264, 8.881], [12.577, 9.866, 2.427], [12.95, 9.238, 10.024], [9.798, 14.041, 2.346]], "Se": [[10.255, 10.033, 10.009], [5.738, 14.25, 8.319], [5.983, 10.423, 9.398], [10.331, 2.74, 4.231], [9.007, 10.666, 4.43], [6.081, 8.426, 2.414], [10.988, 12.239, 7.022], [12.788, 12.881, 10.485], [9.04, 13.839, 9.976], [7.239, 2.502, 10.264], [0.415, 3.089, 10.115], [9.981, 7.594, 12.795], [0.774, 8.049, 7.329], [4.068, 11.758, 13.079], [2.727, 14.407, 5.633], [0.278, 11.58, 7.647], [4.829, 4.272, 6.027], [12.439, 2.439, 12.122], [6.379, 1.039, 5.028], [5.073, 0.778, 12.721]], "Te": [[2.438, 14.039, 9.922], [5.625, 12.562, 2.825], [0.533, 2.352, 0.412], [9.534, 6.695, 3.929], [7.933, 1.115, 1.235], [14.505, 9.12, 4.401], [10.63, 3.119, 8.548], [7.045, 4.868, 13.129], [13.209, 13.25, 4.389], [13.05, 9.283, 12.882], [4.028, 5.806, 0.352], [8.531, 6.674, 9.053], [2.14, 12.333, 2.052], [11.895, 8.753, 6.572], [3.838, 10.347, 5.587], [6.773, 4.174, 2.819]]}}, "structure_as_vasp_had_left_it": {"cubic_cell_side_angstrom": 14.708, "positions_angstrom": {"Ge": [[13.25, 13.107, 7.034], [10.743, 12.33, 9.376], [8.155, 5.17, 0.831], [3.212, 1.571, 11.324], [10.694, 9.018, 4.211], [1.914, 4.731, 9.138], [11.906, 3.635, 2.616], [0.494, 10.618, 13.583], [13.165, 1.615, 1.887], [13.358, 3.895, 13.806], [0.272, 6.877, 0.531], [2.444, 6.702, 6.297], [9.531, 8.911, 7.911], [5.926, 0.452, 2.76], [2.233, 0.071, 3.272], [5.487, 13.133, 11.495]], "Sb": [[9.386, 5.316, 11.649], [12.397, 7.366, 1.029], [8.359, 7.809, 1.438], [1.082, 0.107, 13.336], [3.659, 14.337, 14.67], [6.968, 7.167, 6.144], [11.691, 0.011, 0.295], [0.926, 1.177, 8.428], [13.69, 4.506, 6.301], [5.226, 6.313, 3.976], [8.232, 14.401, 7.519], [5.246, 13.504, 5.872], [10.809, 4.481, 0.325], [4.803, 2.67, 9.35], [14.541, 1.022, 4.118], [4.597, 7.009, 7.855], [12.39, 6.389, 9.977], [2.252, 4.05, 6.426], [0.551, 6.993, 9.783], [4.096, 5.111, 10.683], [1.229, 11.622, 5.178], [13.186, 5.793, 3.622], [1.595, 9.17, 0.865], [11.348, 5.854, 7.316], [9.468, 11.177, 13.035], [5.933, 8.25, 10.763], [6.781, 11.417, 0.438], [2.464, 7.559, 3.769], [2.149, 10.944, 11.49], [3.092, 8.243, 11.738], [12.035, 2.201, 6.174], [3.791, 1.851, 1.979], [3.572, 9.695, 8.326], [1.125, 5.252, 2.55], [14.539, 12.798, 0.412], [10.241, 2.035, 13.494], [2.767, 4.144, 13.126], [7.654, 13.363, 13.249], [7.697, 8.839, 13.202], [4.174, 8.558, 14.372], [0.384, 5.723, 12.784], [7.48, 10.067, 6.488], [7.973, 2.609, 7.792], [9.519, 11.308, 1.237], [12.935, 0.277, 8.915], [12.599, 9.876, 2.439], [12.957, 9.228, 10.036], [9.812, 14.032, 2.348]], "Se": [[10.254, 10.032, 10.012], [5.737, 14.28, 8.318], [5.99, 10.445, 9.39], [10.337, 2.735, 4.227], [9.016, 10.688, 4.432], [6.07, 8.428, 2.391], [10.99, 12.249, 7.028], [12.782, 12.882, 10.505], [9.031, 13.837, 9.979], [7.255, 2.487, 10.278], [0.433, 3.091, 10.122], [9.971, 7.531, 12.8], [0.828, 8.109, 7.378], [4.055, 11.759, 13.077], [2.739, 14.399, 5.63], [0.287, 11.616, 7.662], [4.821, 4.286, 6.026], [12.447, 2.439, 12.117], [6.385, 1.032, 5.029], [5.089, 0.762, 12.723]], "Te": [[2.483, 14.056, 9.891], [5.613, 12.561, 2.82], [0.551, 2.35, 0.401], [9.529, 6.713, 3.934], [7.939, 1.088, 1.215], [14.505, 9.112, 4.44], [10.64, 3.125, 8.551], [7.047, 4.767, 13.157], [13.208, 13.268, 4.399], [13.036, 9.261, 12.903], [4.015, 5.817, 0.352], [8.514, 6.673, 9.041], [2.138, 12.335, 2.052], [11.906, 8.763, 6.58], [3.834, 10.352, 5.587], [6.775, 4.169, 2.827]]}}, "notes_on_the_results": {"why_null": "Values of youngs_modulus_gpa, bulk_modulus_gpa and shear_modulus_gpa that aren't known to be sound are left out."}, "run_times": ["melt and quench on a learned NEP in LAMMPS, and an anneal on PET-MAD-S 1.6, 6 runs (100 atoms): 664 to 714 s each on 4 vCPUs (Intel Xeon).", "r²SCAN+rVV10 relaxation in our DFT code, 6 runs (100 atoms): 95 to 125 s each on 8 vCPUs (AMD EPYC).", "r²SCAN optical spectrum and HSE06 levels in our DFT code, 6 runs (100 atoms): 161 to 193 s each on 16 vCPUs (AMD EPYC, Intel Xeon)."]}